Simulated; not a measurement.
{"film": "amorphous In–Ga–Zn oxide (In:Ga:Zn = 1:1:2)", "defect": "one added H", "series": "Added H atoms in amorphous In–Ga–Zn oxide (In:Ga:Zn = 1:1:2), from site to site", "method": "Plane-wave PAW DFT in our DFT code, at the one k-point (¼, ¼, ¼) and at the film's own fixed lattice. r²SCAN found the structures, with the middle of a smooth cutoff at 330 eV in the searches and then at 540 eV. HSE06, DD-PBE0 and HISS are single points at those structures, at 510 eV. DD-PBE0 has 1/ε∞ = 0.28 of exact exchange, by the film's calculated ε∞, and HISS is a double range-separated hybrid. An even number of electrons was relaxed without spin, and then tested for a lower magnetic state in r²SCAN, but in the hybrids only at saddles with a narrow gap. \"HSE06, relaxed\" is no single point, but has each structure converged again in HSE06. At each charge DFT relaxed starting structures about the site, and for a full shell that stayed there a learned potential proposed more. The lowest form at the site was taken, which needn't be the lowest in the cell. Where hops were searched, it then settled, step by step, into any lower minimum that it reaches with its electrons kept, either over less than 0.2 eV or, if that minimum is no hop away, by a way no higher than its lowest hop. Values are for the settled form unless they say otherwise. H was searched throughout one sphere, of radius 3.5 Å about an O, so its forms lie at different places. At +1 it's a hydroxyl. At −1 it was searched as H⁻ on metal, and separately as a hydroxyl beside two electrons that metals trap within 4.2 Å of the H, and a level takes the lower of those in each method unless it says otherwise. That second search mostly began by drawing two metals together as the O between them made way. It had no learned potential, hops or settling, so how fast its form arises is unknown, and charge 0 wasn't started from it. A hop moves an O or H by over 1.5 Å to another site, or changes what an H is bonded to. It keeps any trapped electrons at every minimum and saddle on its way, and in r²SCAN has a barrier back of at least 0.15 eV. Its barrier is r²SCAN's highest saddle over the start, with no zero-point energy or correction for images. Where it has several, those within 0.1 eV of that one were tested too, and some lower ones, as where its prefactor is large. Its rate adds the waiting time over any of them that lengthens the wait by a quarter or more in some method. An untested one may still be the slowest. A rate is along that one way, and counts no time in any minimum but the start. A hop's end may fall further. A single hop may be undone, so these aren't the activation energies of diffusion. Climbing-image nudged elastic bands (NEBs) ran towards the likeliest neighbouring minima. A saddle was sought at each hump, and any that converged was relaxed down both sides, until saddles, or NEBs with no hump, joined the two ends, or a few rounds had run. The lowest hops found are given, with each sort of end in turn. Rates are from harmonic transition-state theory with quantum modes and no thermal expansion, times Skodje and Truhlar's tunnelling factor for a parabolic barrier. A prefactor is one saddle's rate divided by exp(−barrier/kT), so it includes the zero-point energy, which the barrier leaves out. Every method's rate has r²SCAN's prefactor, in which any other mode within 15 cm⁻¹ of zero counts as 15. The modes are the whole cell's, at the lower cutoff. Structures and charges are r²SCAN's. In, Ga and Zn count as bonded to O within 2.65, 2.35 and 2.5 Å, and to H within 2.45, 2.2 and 2.25. A bond to O is broken or made if it passes that by 0.15 Å on both sides. Coordinates are in Å from the O, the vacant site, the H or the middle of two H.", "film's_making": "The film is modelled by 8 cubic, periodic and stoichiometric cells of 162 atoms, with no surface and no hydrogen of their own. A learned potential cooled each from a melt, at 30 K/ps from 1,900 to 700 K, at no pressure. Most compositions were cooled more slowly, but those like this one then tend to crystallise. r²SCAN relaxed the cells to zero pressure, though a cube keeps a shear stress of about 1 GPa, and aged them: it put a vacancy (neutral, and +2) or a proton at each O, or a hydride beside each metal atom, relaxed, undid that and relaxed again, and kept any form that was over 0.04 eV lower with no O–O or metal–metal bond. A wider search can still find lower ones. A sputtered or ALD film isn't made so, and its structure may differ.", "known_errors": "At 34 sites r²SCAN's search was repeated with twice the effort and another seed. Of their 50 lowest barriers, 37 stayed within 0.05 eV. The rest moved by a median of 24%, and three several-fold, mostly as the defect began in another form. At the full cutoff and with opposite finite differences, 12 hops' r²SCAN prefactors moved by 0.08 of a decade (root mean square; 20%), but the harmonic approximation itself wasn't tested. Converged again in cells eight times as large, in r²SCAN at the lower cutoff, 61 barriers moved by 0.10 eV (root mean square; 12% of their mean), and most where the defect rearranges the film widely. Nine more had saddles whose filled level lay over r²SCAN's conduction edge or within 0.3 eV of it, and at least four of those ionised. Even with their electrons kept at the defect, the nine fell by 25% on average (17% in HSE06 at those structures), and two by over 75%. At the same structures, 31 r²SCAN barriers differed in VASP by 0.05 eV (root mean square; 6%). Against the RPA at the same structures, 36 barriers of defects with H were on average 12% lower in r²SCAN, and 7 to 8% in HSE06 and DD-PBE0, while HISS's scattered by 12%. For 24 of bare vacancies, the root mean square difference was 5% in HSE06 and DD-PBE0, 10% in r²SCAN and 14% in HISS. ", "lab_check": "We found no measurement of single hops in a film, or of H⁻'s, so only H⁺'s long-range diffusion was tested. For H⁺ in crystalline In₂O₃, HSE06's diffusivity at 450 °C was 6 times the measured one, within our bar of 30 times, but its activation energy was 44% (0.21 eV) too high, which misses our bar of 25%. In amorphous InGaZnO₄, HSE06's diffusivity (a geometric mean of eight cells) was off from four measured ones by a factor of 12 (from the logarithms' root mean square), within the bar of 30, being about 12 times too low at 100 °C and 19 times too high at 400. Its activation energy was 54% (0.44 eV) over the slope through those four, which misses the bar of 25%, and the other methods' were 46 to 68% over. The search was widened after the first comparison, in which HSE06 had a factor of 14 and 61%. The four are from one study, by way of a later paper's figure, of films rich in H whose ratio we took to be 1:1:1, and don't lie on one line: deuterium's slope up to 200 °C is 0.89 eV, and H's from 300 °C is 1.29. In crystalline ZnO, where we set no bar as measured slopes disagree, HSE06's diffusivity at 300 °C was about 85 times two measured ones, which traps may lower. Models of films' anneals and transistors' drift that were built on like calculations have missed their tests against measurements.", "cell": {"atoms": "In18 Ga18 Zn36 O90", "side_Å": 12.8, "film's_density_g/cm³": 5.67}, "site": "cell 6, site 116, an O that was chosen at random, apart from its cell's others", "charges": [{"charge": "+1", "start": {"hydrogen_is": "a hydroxyl", "hydrogen": [{"nearest_O_Å": 0.995, "next_O_Å": 1.73, "between_those_O_Å": 2.72, "nearest_O's_metals": "Zn at 2.09 Å (4 O), In at 2.16 Å (6 O), In at 2.32 Å (5 O)", "Bader_charge_e": 0.61}]}, "search": "37 relaxations at neighbouring places, 53 NEBs and 59 saddles", "hops": [{"hop": "the proton moves to another O", "saddles_on_the_way": 3, "H_moves_Å": [1.94], "film's_change": {"furthest_move": "Zn by 1.12 Å", "move_over_0.5_Å": "2 Zn and 4 O", "bonds_broken": "4 Zn–O", "bonds_made": "3 Zn–O"}, "saddle": {"its_unstable_mode_moves_most": "H", "hydrogen": [{"nearest_O_Å": 1.232, "next_O_Å": 1.25, "between_those_O_Å": 2.48, "nearest_O's_metals": "Zn at 1.90 Å (4 O), Zn at 2.02 Å (4 O), In at 2.17 Å (5 O)", "Bader_charge_e": 0.6}], "atoms_within_3.5_Å_of_the_moving_H_xyz": "H 0.00 0.00 0.00; O 0.46 -0.15 1.13; O -0.57 0.25 -1.09; Zn 0.67 1.71 1.50; In -2.10 1.41 -0.19; In 0.19 -1.48 -2.09; Zn 2.22 -1.14 1.07; O 1.72 -2.02 -0.68; O -0.59 2.71 0.42; In -0.73 -1.57 2.27; O -2.41 -1.68 0.98; O 1.76 0.02 -2.72; Zn 0.50 1.42 -2.87", "imaginary_wavenumber_cm⁻¹": 1012}, "end": {"hydrogen_is": "a hydroxyl", "hydrogen": [{"nearest_O_Å": 1.003, "next_O_Å": 1.73, "between_those_O_Å": 2.72, "nearest_O's_metals": "In at 2.12 Å (5 O), In at 2.15 Å (6 O)", "Bader_charge_e": 0.61}]}, "end_over_the_start_eV": {"r²SCAN": 0.73, "HSE06": 0.77, "DD-PBE0": 0.78, "HISS": 0.83, "HSE06, relaxed": 0.78}, "barrier_eV": {"r²SCAN": 0.91, "HSE06": 0.98, "DD-PBE0": 1.0, "HISS": 1.11, "HSE06, relaxed": 0.99}, "barrier's_range_across_methods": {"eV": 0.19, "percent_of_their_mean": 19}, "zero-point_change_eV": -0.16, "rates": {"100 °C": {"prefactor_THz": 3300.0, "log10_of_the_rate_per_second": {"r²SCAN": 3.2, "HSE06": 2.3, "DD-PBE0": 2.0, "HISS": 0.6, "HSE06, relaxed": 2.2}, "range_in_decades": 2.6, "H's_rate_over_D's": 2.9}, "250 °C": {"prefactor_THz": 1100.0, "log10_of_the_rate_per_second": {"r²SCAN": 6.2, "HSE06": 5.6, "DD-PBE0": 5.4, "HISS": 4.4, "HSE06, relaxed": 5.5}, "range_in_decades": 1.9, "H's_rate_over_D's": 2.3}, "400 °C": {"prefactor_THz": 600.0, "log10_of_the_rate_per_second": {"r²SCAN": 7.9, "HSE06": 7.4, "DD-PBE0": 7.3, "HISS": 6.5, "HSE06, relaxed": 7.4}, "range_in_decades": 1.4, "H's_rate_over_D's": 2.0}}}, {"hop": "the proton moves to another O", "saddles_on_the_way": 3, "at_the_highest": "H turns on its O", "H_moves_Å": [3.09], "film's_change": {"furthest_move": "Zn by 1.13 Å", "move_over_0.5_Å": "3 Zn and 4 O", "bonds_broken": "3 Zn–O", "bonds_made": "4 Zn–O"}, "saddle": {"its_unstable_mode_moves_most": "H", "hydrogen": [{"nearest_O_Å": 0.967, "next_O_Å": 2.3, "between_those_O_Å": 3.05, "nearest_O's_metals": "Zn at 2.02 Å (4 O), In at 2.23 Å (6 O), Zn at 2.25 Å (4 O)", "Bader_charge_e": 0.56}], "atoms_within_3.5_Å_of_the_moving_H_xyz": "H 0.00 0.00 0.00; O 0.65 -0.64 0.33; Zn 1.76 0.98 -0.76; O 0.14 1.85 -1.35; In -0.82 -2.21 0.92; O -2.10 -0.72 1.49; In -1.75 1.04 -1.79; Zn 2.15 -1.75 -0.42; O -0.41 2.32 1.67; O -2.18 -2.09 -0.73; In -1.33 0.73 2.80; O -0.83 -0.10 -3.25; O 0.61 -0.20 3.34; O 2.47 2.32 0.40; Ga -3.35 -0.85 0.10", "imaginary_wavenumber_cm⁻¹": 284}, "end": {"hydrogen_is": "a hydroxyl", "hydrogen": [{"nearest_O_Å": 0.987, "next_O_Å": 1.84, "between_those_O_Å": 2.77, "nearest_O's_metals": "Zn at 2.03 Å (4 O), Zn at 2.07 Å (4 O), In at 2.24 Å (6 O)", "Bader_charge_e": 0.61}]}, "end_over_the_start_eV": {"r²SCAN": 0.24, "HSE06": 0.29, "DD-PBE0": 0.3, "HISS": 0.34, "HSE06, relaxed": 0.29}, "barrier_eV": {"r²SCAN": 0.95, "HSE06": 1.02, "DD-PBE0": 1.02, "HISS": 1.06, "HSE06, relaxed": 1.02}, "barrier's_range_across_methods": {"eV": 0.11, "percent_of_their_mean": 11}, "zero-point_change_eV": -0.07, "rates": {"100 °C": {"prefactor_THz": 820.0, "log10_of_the_rate_per_second": {"r²SCAN": 2.1, "HSE06": 1.2, "DD-PBE0": 1.1, "HISS": 0.6, "HSE06, relaxed": 1.2}, "range_in_decades": 1.5, "H's_rate_over_D's": 1.5}, "250 °C": {"prefactor_THz": 720.0, "log10_of_the_rate_per_second": {"r²SCAN": 5.7, "HSE06": 5.1, "DD-PBE0": 5.0, "HISS": 4.6, "HSE06, relaxed": 5.0}, "range_in_decades": 1.1, "H's_rate_over_D's": 1.4}, "400 °C": {"prefactor_THz": 710.0, "log10_of_the_rate_per_second": {"r²SCAN": 7.8, "HSE06": 7.2, "DD-PBE0": 7.2, "HISS": 6.9, "HSE06, relaxed": 7.2}, "range_in_decades": 0.9, "H's_rate_over_D's": 1.3}}}, {"hop": "the proton moves to another O", "saddles_on_the_way": 3, "H_moves_Å": [3.53], "film's_change": {"furthest_move": "Zn by 1.59 Å", "move_over_0.5_Å": "3 Zn and 1 O", "bonds_broken": "1 In–O and 4 Zn–O", "bonds_made": "5 Zn–O"}, "saddle": {"its_unstable_mode_moves_most": "H", "hydrogen": [{"nearest_O_Å": 1.203, "next_O_Å": 1.26, "between_those_O_Å": 2.43, "nearest_O's_metals": "Zn at 2.03 Å (4 O), Zn at 2.09 Å (5 O), Zn at 2.17 Å (5 O), In at 2.41 Å (6 O)", "Bader_charge_e": 0.58}], "atoms_within_3.5_Å_of_the_moving_H_xyz": "H 0.00 0.00 0.00; O -0.22 -0.08 -1.18; O -0.05 0.39 1.20; In -1.74 1.23 0.16; Zn 1.50 -1.15 -1.19; Zn -1.19 -1.09 1.91; O 2.53 0.19 -0.15; In 1.57 1.92 0.64; O -0.03 2.58 -0.51; Zn -0.11 1.75 -2.35; O -2.85 -0.53 0.80; O -0.74 -2.74 1.11; Zn -0.86 -1.17 -2.84; O 2.06 -2.56 0.21", "imaginary_wavenumber_cm⁻¹": 979}, "end": {"hydrogen_is": "a hydroxyl", "hydrogen": [{"nearest_O_Å": 0.969, "next_O_Å": 2.39, "between_those_O_Å": 2.86, "nearest_O's_metals": "Zn at 2.00 Å (5 O), Zn at 2.22 Å (5 O), In at 2.25 Å (6 O)", "Bader_charge_e": 0.58}]}, "end_over_the_start_eV": {"r²SCAN": 0.55, "HSE06": 0.49, "DD-PBE0": 0.45, "HISS": 0.34, "HSE06, relaxed": 0.48}, "barrier_eV": {"r²SCAN": 1.03, "HSE06": 1.01, "DD-PBE0": 1.0, "HISS": 1.03, "HSE06, relaxed": 1.01}, "barrier's_range_across_methods": {"eV": 0.03, "percent_of_their_mean": 2}, "zero-point_change_eV": -0.12, "rates": {"100 °C": {"prefactor_THz": 2100.0, "log10_of_the_rate_per_second": {"r²SCAN": 1.4, "HSE06": 1.7, "DD-PBE0": 1.8, "HISS": 1.5, "HSE06, relaxed": 1.7}, "range_in_decades": 0.3, "H's_rate_over_D's": 4.7}, "250 °C": {"prefactor_THz": 650.0, "log10_of_the_rate_per_second": {"r²SCAN": 4.9, "HSE06": 5.1, "DD-PBE0": 5.1, "HISS": 4.9, "HSE06, relaxed": 5.1}, "range_in_decades": 0.2, "H's_rate_over_D's": 2.9}, "400 °C": {"prefactor_THz": 370.0, "log10_of_the_rate_per_second": {"r²SCAN": 6.9, "HSE06": 7.0, "DD-PBE0": 7.1, "HISS": 6.9, "HSE06, relaxed": 7.0}, "range_in_decades": 0.2, "H's_rate_over_D's": 2.3}}}]}, {"charge": "−1", "start": {"hydrogen_is": "H on metal", "hydrogen": [{"nearest_O_Å": 2.656, "its_metals": "Zn at 1.69 Å (3 O), Zn at 1.72 Å (3 O)", "Bader_charge_e": -0.46}]}, "search": "22 relaxations at neighbouring places, 22 NEBs and 24 saddles", "ionising": "It can give electrons to the conduction band, as it becomes a hydroxyl. In r²SCAN the lowest such way found has its top 1.16 eV over the start. That is only an upper bound, and has no rate, since the band lies well over its true edge at this k-point.", "hops": [{"hop": "H moves among the metals", "saddles_on_the_way": 2, "H_moves_Å": [2.04], "film's_change": {"furthest_move": "Zn by 0.82 Å", "move_over_0.5_Å": "2 Zn", "bonds_broken": "1 In–O and 1 Zn–O", "bonds_made": "2 Zn–O"}, "saddle": {"its_unstable_mode_moves_most": "H", "hydrogen": [{"nearest_O_Å": 2.553, "its_metals": "Zn at 1.73 Å (4 O)", "Bader_charge_e": -0.48}], "atoms_within_3.5_Å_of_the_moving_H_xyz": "H 0.00 0.00 0.00; Zn -1.43 -0.71 -0.66; Zn 1.13 -0.64 -2.16; O -0.38 -2.34 -0.95; O -2.22 1.04 -0.82; O -0.09 2.51 1.05; O 2.23 0.82 -1.35; In 1.17 2.45 -0.64; Zn 0.93 1.33 2.33; Zn -2.05 1.93 1.10; O 2.55 0.52 1.60; In 1.05 -2.88 0.44; O 2.43 -1.81 -0.95; Ga 3.21 -0.27 -0.08; O -0.02 0.78 -3.15; Zn -1.36 1.94 -2.39; O -2.96 -1.80 0.20", "imaginary_wavenumber_cm⁻¹": 182}, "end": {"hydrogen_is": "H on metal", "hydrogen": [{"nearest_O_Å": 2.501, "its_metals": "Zn at 1.77 Å (4 O), Zn at 1.88 Å (4 O)", "Bader_charge_e": -0.48}]}, "end_over_the_start_eV": {"r²SCAN": 0.56, "HSE06": 0.54, "DD-PBE0": 0.54, "HISS": 0.55}, "barrier_eV": {"r²SCAN": 0.73, "HSE06": 0.76, "DD-PBE0": 0.76, "HISS": 0.81, "HSE06, relaxed": 0.76}, "barrier's_range_across_methods": {"eV": 0.08, "percent_of_their_mean": 10}, "zero-point_change_eV": -0.05, "rates": {"100 °C": {"prefactor_THz": 67.0, "log10_of_the_rate_per_second": {"r²SCAN": 3.9, "HSE06": 3.5, "DD-PBE0": 3.5, "HISS": 2.9, "HSE06, relaxed": 3.6}, "range_in_decades": 1.0, "H's_rate_over_D's": 1.6}, "250 °C": {"prefactor_THz": 52.0, "log10_of_the_rate_per_second": {"r²SCAN": 6.7, "HSE06": 6.4, "DD-PBE0": 6.3, "HISS": 5.9, "HSE06, relaxed": 6.4}, "range_in_decades": 0.7, "H's_rate_over_D's": 1.4}, "400 °C": {"prefactor_THz": 46.0, "log10_of_the_rate_per_second": {"r²SCAN": 8.2, "HSE06": 8.0, "DD-PBE0": 7.9, "HISS": 7.6, "HSE06, relaxed": 8.0}, "range_in_decades": 0.6, "H's_rate_over_D's": 1.3}}, "notes": ["At the end, relaxing in HSE06 led to another structure, with a move of 0.8 Å, so that has no value."]}, {"hop": "from H on metal to a hydroxyl", "saddles_on_the_way": 3, "H_moves_Å": [1.24], "film's_change": {"furthest_move": "O by 1.13 Å", "move_over_0.5_Å": "1 O and 3 Zn", "bonds_broken": "1 In–O and 1 Zn–O", "bonds_made": "3 Zn–O"}, "saddle": {"its_unstable_mode_moves_most": "O", "hydrogen": [{"nearest_O_Å": 1.48, "its_metals": "Zn at 1.91 Å (5 O), Zn at 2.04 Å (4 O)", "Bader_charge_e": -0.06}], "moving_O's_metals": "Zn at 2.07 Å (4 O), Zn at 2.13 Å (5 O), In at 2.14 Å (5 O), In at 2.31 Å (5 O)", "atoms_within_3.5_Å_of_the_moving_O_xyz": "O 0.00 0.00 0.00; H -0.40 -1.42 0.08; Zn 1.06 -1.03 1.45; Zn -2.07 -0.48 0.13; In 1.34 0.33 -1.63; In 0.59 2.16 0.59; O 1.80 0.86 1.96; O -0.53 1.28 -2.57; O -2.10 -1.34 -1.86; O -1.19 2.96 -0.19; O 2.64 -1.80 0.60; Ga -1.89 2.18 -1.68; O 0.05 -1.85 2.80; O -3.13 0.96 -1.01; O 2.18 -1.45 -2.26; O -2.92 0.70 1.74", "imaginary_wavenumber_cm⁻¹": 1176}, "end": {"hydrogen_is": "a hydroxyl", "hydrogen": [{"nearest_O_Å": 0.969, "next_O_Å": 2.43, "between_those_O_Å": 2.73, "nearest_O's_metals": "Zn at 2.02 Å (5 O), Zn at 2.04 Å (4 O), In at 2.40 Å (5 O)", "Bader_charge_e": 0.55}], "trapped_electrons": {"of_the_highest_filled_level": "In with 4 O has 18% (and gains 0.55 e), In with 5 O has 14% (and gains 0.36 e)", "closest_of_those_metals": "In–In at 2.73 Å, against 3.05 in the perfect film"}}, "end_over_the_start_eV": {"r²SCAN": -0.31, "HSE06": -0.43, "DD-PBE0": -0.4, "HISS": -0.29, "HSE06, relaxed": -0.44}, "barrier_eV": {"r²SCAN": 1.71, "HSE06": 1.94, "DD-PBE0": 2.07, "HISS": 2.43, "HSE06, relaxed": 1.93}, "barrier's_range_across_methods": {"eV": 0.72, "percent_of_their_mean": 36}, "zero-point_change_eV": -0.15, "rates": {"100 °C": {"prefactor_THz": 12000.0, "log10_of_the_rate_per_second": {"DD-PBE0": -11.9}, "H's_rate_over_D's": 4.2}, "250 °C": {"prefactor_THz": 3200.0, "log10_of_the_rate_per_second": {"DD-PBE0": -4.4}, "H's_rate_over_D's": 2.4}, "400 °C": {"prefactor_THz": 1900.0, "log10_of_the_rate_per_second": {"DD-PBE0": -0.2}, "H's_rate_over_D's": 1.9}}, "notes": ["At the saddle, in r²SCAN, HSE06, HISS and relaxed HSE06, the highest filled level lies over the conduction edge or within 0.3 eV of it, so in a larger cell the band may take its electrons.", "At the saddle, in HISS, two electrons are unpaired, though the structure was found without spin.", "At the end, in r²SCAN, the highest filled level lies over the conduction edge or within 0.3 eV of it, so in a larger cell the band may take its electrons.", "Its prefactor is unusually large, as the modes are much softer at the saddle. The harmonic rate may be too high, or another of its saddles may limit it."]}]}], "note_on_the_runs": "A run of rough relaxations has up to four, with the time of all and the steps of the longest.", "run_times": ["rough r²SCAN relaxations of a search, in our DFT code, 16 runs (163 atoms): 73 to 521 s each on 8 vCPUs (AMD EPYC).", "rough r²SCAN bands, with their saddles and descents, in our DFT code, 75 runs (163 atoms): 132 to 3,388 s each on 8 vCPUs (AMD EPYC, Intel Xeon).", "r²SCAN saddle search and single point, in our DFT code, 6 runs (163 atoms): 295 to 1,006 s each on 8 vCPUs (AMD EPYC, Intel Xeon).", "single points in HSE06, DD-PBE0, HISS, with the search for lower states, in our DFT code, 9 runs (163 atoms): 38 to 192 s each on one H200.", "HSE06 saddle search and single point, in our DFT code, 4 runs (163 atoms): 26 to 36 s each on one H200.", "r²SCAN relaxation and single point, in our DFT code, 5 runs (163 atoms): 213 to 267 s each on 8 vCPUs (AMD EPYC).", "HSE06 relaxation and single point, in our DFT code, 5 runs (163 atoms): 25 to 29 s each on one H200.", "the whole cell's rough r²SCAN force constants, by finite differences, in our DFT code, 2 runs (163 atoms): 178 to 200 s each on one H100.", "the whole cell's rough r²SCAN force constants, by finite differences, in our DFT code, 5 runs (163 atoms): 174 to 247 s each on one H200.", "single points in HSE06, DD-PBE0, HISS, with the search for lower states, in our DFT code (163 atoms): 42 s on one H100.", "HSE06 saddle search and single point, in our DFT code (163 atoms): 34 s on one H100."]}